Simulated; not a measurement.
{"formula": "NaCaBiCl6", "space_group": "P-31c", "property": "effective masses", "method": {"name": "r²SCAN+rVV10 without spin–orbit coupling or phonons, as the bare bands' conductivity masses, averaged over each edge's carriers at 300 K", "program": "The DFT code and BoltzTraP2 26.3.1"}, "notes": ["A carrier's mass is the harmonic mean over directions.", "The distance to the next band is the least at one k-point, among the states within 0.1 eV of the edge.", "Spin–orbit coupling on its heavy atoms can change the masses markedly.", "Coordinates of k are in the reciprocal axes of the conventional cell.", "The remaining notes are on the crystal's structure and ground state.", "Without spin–orbit coupling, the gap in r²SCAN+rVV10 of a compound of Pb, Bi or Po can be far wider than the real one, as it is in PbTe and Bi₂Te₃.", "With spin–orbit coupling a gap in r²SCAN+rVV10 is usually too narrow, so it needn't be nearer the real one than the gap without."], "caution": "Some of these results are doubtful; see the notes after them.", "values": {"electron_mass_mₑ": 2.5, "electron_masses_by_direction_mₑ": {"in the ab plane": 1.9, "along c": 8.4}, "electron_density_of_states_mass_mₑ": 3.0, "effective_density_of_conduction_states_at_300_K_per_cm3": 1.3e+20, "conduction_bottom_at": "Γ", "distance_to_the_next_conduction_band_eV": 0.0, "hole_mass_mₑ": 11, "hole_masses_by_direction_mₑ": {"in the ab plane": 8.5, "along c": 25}, "hole_density_of_states_mass_mₑ": 18, "effective_density_of_valence_states_at_300_K_per_cm3": 1.9e+21, "valence_top_at": "near k = (0.3, −0.15, 0.25)", "distance_to_the_next_valence_band_eV": 0.0}, "structure": {"cell": {"a": 6.937, "c": 11.981}, "sites": [["Na", "2b", 0, 0, 0], ["Ca", "2c", "1/3", "2/3", 0.25], ["Bi", "2d", "2/3", "1/3", 0.25], ["Cl", "12i", 0.0006, 0.3448, 0.6251]], "relaxed_in": "r²SCAN+rVV10", "starting_structure": "a calculated one from the Alexandria database"}, "ground_state": {"method": "r²SCAN+rVV10", "program": "dft", "energy_above_hull_meV_per_atom": 8, "magnetic_order": "none"}, "notes_on_the_results": {"on_the_method": {"known_error": "We have no test on bands as narrow as its holes', whose masses depend strongly on the functional, and whose real carriers often hop as small polarons."}}, "run_times": {"this_property": ["r²SCAN+rVV10 single point with band energies, 4 runs (18 atoms, 32 k-points): from 11 s (bands at 24 k-points) to 68 s (bands at 320 k-points) on 16 vCPUs (Intel Xeon), summing to 2.5 min.", "r²SCAN+rVV10 single point with band energies (18 atoms, 32 k-points, bands at 1 k-point): 14 s on 4 vCPUs (Intel Xeon).", "BoltzTraP2, band interpolation and Boltzmann transport (18 atoms, 11 bands, 95 irreducible k-points): 3 s on 4 vCPUs (AMD EPYC).", "Together these used 40 vCPU-minutes."]}}